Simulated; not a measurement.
{"formula": "Pt2TiS6", "space_group": "C2/m", "property": "one free layer's structure and bands, and the energy to peel it off the crystal", "method": {"name": "r²SCAN+rVV10, with HSE06 for the gap that is marked so", "program": "dft", "known_error": "In our tests its exfoliation energies lay within the wide scatter of measurements for three crystals and 35% under the one measurement for a fourth, the gaps of 11 monolayers were on average a fifth narrower than tunnelling spectra give on a substrate (which itself narrows them), and the ionisation energies of three dichalcogenides were within 0.15 eV of the usual values on a substrate, so that with the narrow gaps their affinities came out 0.4 to 0.6 eV too large, while wide-gap BN's ionisation energy was 1.5 eV too small. Those tests were all without HSE06."}, "notes": ["Here k is in the reciprocal vectors of the layer's cell.", "The layer's other figures leave out spin–orbit coupling.", "The shortest contact between the crystal's layers is S–S.", "The layer was relaxed with about 14 Å of vacuum between its images, keeping its symmetry, and wasn't tested for distortions or unstable vibrations. Its cell is converged to about 0.3% by its stress, with any steps made between relaxations in fixed cells.", "The space group and the ground state are the bulk crystal's, as are the sizes of the errors in the later notes, though their warnings about the method hold for the layer too."], "caution": "Some of these results are doubtful; see the notes after them.", "values": {"exfoliation_energy_meV_per_Å2": 19.6, "exfoliation_energy_meV_per_atom": 67, "exfoliation_energy_from_a_better_stacking_meV_per_Å2": 20.7, "layer_band_gap_eV": 0.98, "layer_gap_is_direct": null, "layer_least_direct_gap_eV": 1.0, "layer_least_direct_gap_at": "k = (0, 0.5)", "layer_band_gap_hse06_eV": 1.6, "layer_band_gap_with_spin_orbit_eV": 0.94, "layer_ionisation_energy_eV": 6.28, "layer_electron_affinity_eV": 5.3, "layer_magnetic_order": "none", "layer_thickness_between_outermost_nuclei_Å": 2.81, "layer_strain_when_freed_percent": 0.0, "layer_spacing_in_the_crystal_Å": 5.75, "shortest_contact_between_layers_Å": 3.57}, "structure": {"free_layer": {"layer_group_in_its_standard_setting": "c2/m11", "cell": {"a": 3.495, "b": 9.038, "gamma": 101.15}, "columns": ["element", "x", "y", "height_Å"], "atoms": [["Pt", 0.6646, 0.3293, -0.007], ["Pt", 0.3354, 0.6707, 0.007], ["Ti", 0.0, 0.0, 0.0], ["S", 0.446, 0.892, -1.405], ["S", 0.1136, 0.2272, -1.371], ["S", 0.7785, 0.557, -1.252], ["S", 0.2215, 0.443, 1.252], ["S", 0.8864, 0.7728, 1.371], ["S", 0.554, 0.108, 1.405]], "relaxed_in": "r²SCAN+rVV10"}, "bulk_crystal": {"cell": {"a": 11.653, "b": 3.495, "c": 9.791, "beta": 116.66}, "sites": [["Pt", "4i", 0.3363, 0, 0.6705], ["Ti", "2a", 0, 0, 0], ["S", "4i", 0.0065, 0, 0.2525], ["S", "4i", 0.3187, 0, 0.4195], ["S", "4i", 0.3371, 0, 0.9175]], "relaxed_in": "r²SCAN+rVV10", "starting_structure": "a calculated one from the Alexandria database"}}, "ground_state": {"method": "r²SCAN+rVV10", "program": "dft", "energy_above_hull_meV_per_atom": 49, "magnetic_order": "none"}, "notes_on_the_results": {"notes": ["By an estimate from runs of rigid layers, the crystal would gain 1.2 meV/Å² by sliding its layers to another stacking.", "The layer's gap comes out indirect, with its valence top at k = (0, 0.5) and its conduction bottom at Γ, but by under 0.1 eV, too little for the method to settle.", "In HSE06, by the DFT code, at the same positions and without spin–orbit coupling, the layer's gap is 1.60 eV, direct or nearly so. The crystal's gap in HSE06 is 1.40 eV.", "In the DFT code's r²SCAN+rVV10, the layer's gap is 0.94 eV with spin–orbit coupling and 0.98 eV without.", "The remaining notes are on the crystal's structure and ground state.", "At its size, the gap in r²SCAN+rVV10 is typically 20 to 40% too narrow, by our tests, and can be under half the real one."]}, "run_times": {"this_property": ["r²SCAN+rVV10 single point, 8 runs (9 atoms, 252 k-points): 8 to 18 s each on 16 vCPUs (AMD EPYC), summing to 1.7 min.", "r²SCAN+rVV10 single point, 3 runs (9 atoms): from 14 s (20 k-points) to 17 s (36 k-points, cell with vacuum) on 4 vCPUs (AMD EPYC), summing to 48 s.", "r²SCAN+rVV10 relaxation in a fixed cell, 3 runs (9 atoms, 36 k-points, cell with vacuum, 5 steps): 8 to 20 s each on 16 vCPUs (AMD EPYC), summing to 38 s.", "r²SCAN+rVV10 single point with band energies, 4 runs (9 atoms, 36 k-points, cell with vacuum): from 11 s (bands at 32 k-points) to 18 s (bands at 108 k-points) on 16 vCPUs (AMD EPYC), summing to 61 s.", "HSE06 single point with band energies (9 atoms, 40 k-points, bands at 5 k-points, cell with vacuum): 38 s on 32 vCPUs (AMD EPYC).", "HSE06 single point with band energies (9 atoms, 108 k-points, bands at 5 k-points): 26 s on 16 vCPUs (AMD EPYC).", "r²SCAN+rVV10+SOC single point with band energies (9 atoms, 20 k-points, bands at 10 k-points): 12 s on 16 vCPUs (AMD EPYC).", "Together these used 87 vCPU-minutes."]}}